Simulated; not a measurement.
{"step": "SiBr* → Br* + Si*", "face": "tetragonal MoSi₂(112)", "about": "Part of a network of reactions for the thermal atomic layer deposition of MoSi2 on itself. The slab was cut from the crystal at rev-vdW-DF2's lattice (a = 3.215, c = 7.867 Å), and is 8.3 Å thick, with its lowest 57% of atoms held and Si outermost. In rev-vdW-DF2 it had the lowest surface energy of 19 endings of 9 low-index faces that aren't polar, each in its smallest cell, at chemical potentials midway between those of the film's equilibria with its two neighbouring solids. In rev-vdW-DF2's tests of this slab with Cl, CO and an adatom, a finer k-mesh than the energies' moved an energy of adsorption by up to 0.02 eV (1.8%), a wider cell (where the site was the same) by 0.03 eV (2.3%), and more held layers by 0.09 eV (7.4%), where the percentages are of those energies' mean size. Its outer atoms shift off their symmetric places, in patterns that lie within 0.02 eV a cell of one another. The film is taken to be this form of the crystal, though it may grow in another, or be amorphous.", "method": "Plane-wave PAW DFT in our DFT code. rev-vdW-DF2 made the structures and vibrations, from starts that learned potentials proposed, and r²SCAN+rVV10, optB88-vdW and RPBE are single points on those structures. optB88-vdW is close kin to rev-vdW-DF2, so their agreement shows little, and RPBE has no dispersion, so it binds large fragments too weakly. A star marks what is adsorbed. Each fragment is alone in its cell on a clean face, where a film that grows is crowded and rough. Energies are electronic, with no zero-point energy unless they say so. The slab is Mo24Si60, with its lowest 48 atoms held, in a cell of 1.24 nm² by 25 Å, with a dipole correction. Its k-mesh is 2×2 shifted for structures and 3×3 for energies, which are extrapolated from a Gaussian smearing of 0.2 eV. Each energy had a search for lower electronic states. rev-vdW-DF2's also tested for a magnet, and the other methods have spin only where it found one. Wavenumbers are with the slab held still, so by the reduced mass the stretch of a bond to one of its atoms is too low, by up to about half where that atom is much the lighter. Reactants and products are each at their lowest found, and apart, from runs that aren't among those timed here. Atoms count as bonded within 1.22 times the sum of their covalent radii plus 0.1 Å, and hollows of different stacking aren't told apart.", "search": "The learned potential PET-MAD began 18 scans and 40 guesses with the bonds half made, and refined the lowest, which it also tried at 24 other places. Another learned potential climbed from 32 copies of the lowest tops. DFT tried 3 of the lowest paths, and a lower one may exist. Moves between sites and conformers are taken to be faster than the step. One calculator jumped between all these structures, which is the likely cause of any warning on its trajectory's energy.", "known_errors": ["Against 15 barriers of small molecules on Ru, Rh, Ir and NiAl, derived from measurements (three are those of functionals that match molecular beams, one of them RPBE), the mean absolute error was 0.41 eV (46% of the mean size) in rev-vdW-DF2, 0.50 (55%) in r²SCAN+rVV10, 0.35 (39%) in optB88-vdW and 0.16 (18%) in RPBE. On average rev-vdW-DF2 put the 7 from the gas 0.56 eV (77%) too low, the 5 splittings on the surface 0.29 eV (31%) too low and the 3 recombinations 0.28 eV (22%) too high. In rev-vdW-DF2, 29 differences between them of over 0.2 eV (0.87 on average) were 58% off, and 86% had the right sign. So rev-vdW-DF2 missed our pass mark (0.2 eV and 25%, with differences under 50% off and 85% right in sign). RPBE met it. Trends between faces are barely tested. No measured case had a halogen, a precursor or a large ligand, or was on Mo or a silicide.", "A random 162 steps were searched again on PET-MAD alone, about three times as hard and from another seed. In rev-vdW-DF2 its top was over 0.1 eV lower (about 14% of a typical barrier) in 24, and that much higher in 11. Only 10 of the lower ones were converged saddles that lead to the products, and those were at most 0.5 eV lower.", "As a test of the program alone, VASP made r²SCAN+rVV10 single points on the same structures for 1099 steps of smaller fragments without spin. Its barriers differed from our DFT code's by a mean 0.004 eV (0.6% of their mean size), and by at most 0.03."], "outcome": "The top is a saddle that was converged on DFT's forces, with a negative curvature along its mode. DFT relaxations from its two sides gave the structures before and after it. Those could stop at 0.05 eV/Å, so either may be a shelf and no true minimum.", "top_above_the_reactants_eV": {"rev-vdW-DF2": 0.21, "r²SCAN+rVV10": 0.28, "optB88-vdW": 0.14, "RPBE": 0.25, "range": "0.14 eV, 64% of their mean size (0.14 eV without RPBE)"}, "reaction_energy_eV": {"rev-vdW-DF2": -0.58, "r²SCAN+rVV10": -0.55, "optB88-vdW": -0.6, "RPBE": -0.61, "range": "0.06 eV, 10% of their mean size (0.05 eV without RPBE)", "signs": "agree"}, "rates": {"about": "By transition-state theory, at kT/h over the highest in free energy of the top and the two sides, with no tunnelling, diffusion or count of equivalent paths. Where two fragments meet, a constant is per site, and is to be multiplied by both coverages. The adsorbate's atoms vibrate harmonically on a rigid slab, with imaginary modes and those under 50 cm⁻¹ raised to that, which understates the entropy of what is loosely bound.", "°C": [200, 300, 400], "forward": {"rev-vdW-DF2_zero_point_change_to_the_top_eV": 0.0, "rev-vdW-DF2_prefactor_over_the_top_at_300_°C_per_s": "1.4e+12", "log10_rate_constant_per_s": {"rev-vdW-DF2": [9.9, 10.3, 10.6], "r²SCAN+rVV10": [9.2, 9.7, 10.1], "optB88-vdW": [10.6, 10.9, 11.1], "RPBE": [9.5, 10.0, 10.3], "range": [1.4, 1.2, 1.0], "range_without_RPBE": [1.4, 1.2, 1.0]}}, "backward": {"rev-vdW-DF2_zero_point_change_to_the_top_eV": 0.01, "rev-vdW-DF2_prefactor_over_the_top_at_300_°C_per_s": "1.0e+12", "log10_rate_constant_per_s": {"rev-vdW-DF2": [3.5, 5.0, 6.0], "r²SCAN+rVV10": [3.0, 4.6, 5.7], "optB88-vdW": [4.0, 5.4, 6.4], "RPBE": [2.8, 4.4, 5.5], "range": [1.2, 1.0, 0.9], "range_without_RPBE": [1.0, 0.8, 0.7]}}}, "in_rev-vdW-DF2": {"apart": {"SiBr*": "Si to 1 Mo and 4 Si", "Br*": "Br to 1 Si", "Si*": "Si to 1 Mo and 4 Si"}, "along_the_path": {"before": {"eV_against_the_top_on_the_structures_mesh": -0.2, "parting_Si1–Br2_Å": 2.25, "bonded": "Si to 1 Mo and 2 Si"}, "top": {"eV_against_the_top_on_the_structures_mesh": 0.0, "parting_Si1–Br2_Å": 2.42, "bonded": "Si to 1 Mo and 2 Si"}, "after": {"eV_against_the_top_on_the_structures_mesh": -0.64, "parting_Si1–Br2_Å": 3.5, "bonded": "Si to 1 Mo and 2 Si; Br to 1 Si"}}, "at_the_top": {"bonds_to_the_slab_Å": {"Si1–Si(s)": [2.3, 2.35], "Si1–Mo(s)": [2.54]}, "own_bonds_Å": {"Si1–Br2": 2.42}, "bader_charge_e": -0.21, "bader_charges_e": {"Si1": 0.32, "Br2": -0.53}, "work_function_eV": {"clean": 4.58, "with_it": 4.74}, "d_band_centre_of_the_bonded_atoms_when_clean_eV": -0.28, "largest_move_of_a_slab_atom_Å": 0.56, "wavenumbers_cm-1": "51i 33 113 181 301 368", "structure_Å": "Si1 0.00 0.00 1.15; Br2 -1.46 -1.20 2.65; Mo(s) 0.09 -1.05 -1.17; Si(s) -0.88 1.49 -0.38; Si(s) 2.11 0.35 0.17"}}, "doubts": ["Some of these results are doubtful; see the notes after them."], "notes_on_the_results": {"doubts": ["SiBr* moves distant atoms of the slab by up to 0.43 Å, so its energy may include a change of the face itself."]}, "run_times": ["a search for a fragment's poses with the learned potential PET-MAD (86 atoms): 206 s on 16 vCPUs (AMD EPYC).", "a search for a step's saddles with the learned potential PET-MAD (86 atoms): 670 s on 16 vCPUs (AMD EPYC).", "rev-vdW-DF2 search for a saddle and its ends in our DFT code, with the learned potential PET-MAD choosing the steps (86 atoms): 921 s on 16 vCPUs (Intel Xeon).", "rev-vdW-DF2 relaxation of a slab in our DFT code (84 atoms): 23 s on 16 vCPUs (AMD EPYC).", "rev-vdW-DF2 single point on a slab in our DFT code, with a search for lower electronic states, 3 runs (84 to 86 atoms): 16 to 306 s each on 16 vCPUs (AMD EPYC).", "r²SCAN+rVV10 single point on a slab in our DFT code, with a search for lower electronic states, 2 runs (84 to 86 atoms): 92 to 170 s each on 16 vCPUs (AMD EPYC).", "optB88-vdW single point on a slab in our DFT code, with a search for lower electronic states, 2 runs (84 to 86 atoms): 29 to 39 s each on 16 vCPUs (AMD EPYC).", "RPBE single point on a slab in our DFT code, with a search for lower electronic states, 2 runs (84 to 86 atoms): 41 s each on 16 vCPUs (AMD EPYC).", "searches for saddles and their ends with a learned potential, and not DFT (86 atoms): 24 s on one shared H100.", "rev-vdW-DF2 force constants of an adsorbate by finite differences in our DFT code (86 atoms): 180 s on 16 vCPUs (AMD EPYC)."]}